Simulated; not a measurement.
{"reaction": "[SnF(OH)₄(H₂O)]⁻ + 2 H⁺ + 2 e⁻ ⇌ [SnF(OH)₂]⁻ + 3 H₂O", "what": "Reduction of Sn(IV) with 1 × fluoride, at a net charge of −1, to Sn(II), with a proton for each electron", "ligand": {"name": "fluoride", "as_a_neutral_molecule": "HF", "SMILES_without_its_movable_protons,_and_with_its_donors_numbered": "[F-:1]"}, "about": "An equilibrium in water at 25 °C and infinite dilution, of the sort that decides what wet etches, cleans and polishes dissolve and keep in solution. A complex here has one central atom, and is given in its lowest form found, with whatever number of bound waters that has. Ions and ligands are crossed to fill series, so many of these species would really precipitate, polymerise or react further, or form too slowly to be seen, and none of that is considered.", "series": ["Reduction of M(IV) with 1 × fluoride, at a net charge of −1, to M(II), with a proton for each electron", "Reduction of Sn(IV) with 1 × L, at a net charge of −1, to Sn(II), with a proton for each electron", "Reduction of Sn(IV) with n × fluoride, at a net charge of −1, to Sn(II), with a proton for each electron", "Reduction of Sn(IV) with 1 × fluoride, at a net charge of q, to Sn(II), with a proton for each electron"], "method": {"solvent": "There are two models of the water, both inside a continuum. The fuller one gives each solute 12 explicit outer waters, beyond any that are bound to its centre. The other has no outer waters. The continuum has no hydrogen bonds, and hydrates small or highly charged ions too weakly, so without outer waters a reaction that neutralises charge is often too favourable by many powers of ten.", "structures": "The learned potential OrbMol-v2, with a cheap continuum and corrections from DFT, searched the number of bound waters, the donors, the protons' places, the shape and the conformation. The lowest forms were then relaxed in B3LYP-D4 by PySCF, in C-PCM water with SMD's radii, with def2-SVP on H to F, def2-TZVP on heavier atoms (less the main groups' f functions), and diffuse functions on N, chalcogens and halogens. They were ranked by their free energy in ωB97M-V, the main method, less 8 kJ/mol for each bound water, which is our estimate of its gain from outer waters. The lowest was given outer waters, as were any close second and any likely form with one or two more bound waters, which may last only among outer ones. The lowest of those was then taken, by that method and the potential's vibrations, or by DFT's own where those were in doubt. It's used in every method. The model with no outer waters uses the form from which that cluster was begun, which needn't be its own lowest. Except under its clusters, a species is described below as it is with no outer waters.", "outer_waters": "The learned potential searched about 250 arrangements of the outer waters on that form, and B3LYP-D4 relaxed the whole of the likeliest cluster in which the solute keeps its protons and ligands. Its vibrations are from one-sided differences of DFT's forces, less the potential's estimate of their anharmonic error. A solute X has the chemical potential of X(H₂O)₁₂, less that of (H₂O)₁₂ at a twelfth of the liquid's concentration. One minimum so stands for the liquid's many arrangements. Bound waters may come off as it relaxes, which leaves more than 12 outer ones, and those further ones are subtracted at water's own chemical potential. The solute's conformation isn't searched again among the waters, so it may keep an inner hydrogen bond that they would really open. A free ligand, or an ion with only water's ligands, usually has the mean of two or three independent searches. Any CCSD(T) value with outer waters is ωB97M-V's, plus what CCSD(T) changes in the reaction without them, in which each proton is for this counted as H₃O⁺ less H₂O. There is none if a species has another form among the waters.", "free_energies": "All methods share the terms for nuclear motion: a rigid rotor with B3LYP-D4's unscaled harmonic vibrations, from differences of its forces, with Grimme's free-rotor entropy for modes under about 100 cm⁻¹. Small imaginary wavenumbers, which waters' nearly free turns often give, count as real. The terms include the spin's multiplicity and the symmetry number, which for a complex and its clusters is that of its donors on the nearest ideal polyhedron, halved if it's chiral and its ligand isn't. A linear complex has the whole molecule's, if that is larger. Other forms, conformers and orbital degeneracy aren't counted. Solutes are at 1 mol/L, and water is the pure liquid.", "energies": "Final energies are single points by PySCF, in the def2-TZVPD basis with density fitting, in SMD's continuum of water at 25 °C, with SMD18's radii for Br and I and at least 2 Å for each metal. Elements past Kr have def2's scalar-relativistic core potentials, and there is no other relativity, no spin–orbit coupling and no counterpoise correction. The second continuum is C-PCM, with 1.2 times the van der Waals radii (1.32 Å for H, and at least 2.4 Å for metals) and no surface tensions. The values in a vacuum are on the same structures. There most ions with two or more negative charges don't bind their last electrons, which only the basis holds in. CCSD(T) is a composite estimate of its basis limit in a vacuum, with ωB97M-V's solvation energy added: Hartree–Fock in quadruple zeta, MP2's correlation extrapolated from triple and quadruple zeta (both by PySCF), and Psi4's DLPNO-CCSD(T) less its local MP2 in triple zeta, with its normal cut-offs, but for a tight one on pairs and looser ones on triples. The bases are jun-cc-pV(n+d)Z for H, B to F and Al to Cl, cc-pwCVnZ for the d block, and aug-cc-pwCVnZ less its highest diffuse shell for the heavier p block, with core potentials from Cu on. The d block's outer cores and the heavier p block's d shells are correlated, and other cores are frozen. On 14 small reactions of ours, the local approximation was 0.014 eV (0.6% of their mean size) from canonical CCSD(T) on average, and at most 0.04 eV (3%), and bound every complex a little too weakly.", "water": "With outer waters, a water molecule's chemical potential is the step from (H₂O)₁₂ to (H₂O)₁₃, by the means of about 16 searches of each. Without them, it's that of one molecule in the continuum, at 55.34 mol/L.", "electrons": "The electron is at the standard hydrogen electrode, with H₂ gas at 1 bar calculated in the same method.", "properties": "Charges, spins and Wiberg's bond orders are of ωB97M-V's orbitals in SMD, in intrinsic atomic orbitals that are built on the free atoms' Hartree–Fock orbitals. The frontier levels are that calculation's too, where the lowest empty one is often a diffuse state, and the dipole is about the centre of mass.", "tests": "Of 464 species that were searched again with twice the starts, 13 came out over 14 kJ/mol lower with outer waters, which is 2.5 powers of ten in a constant, and 13 as much higher. The largest fall was 25 kJ/mol. Of 925 searches of outer waters on ions that had several, 1 ended over 25 kJ/mol above their middle one, or the lower of two. Such a stray is left out, but wouldn't be noticed in a complex with a ligand, which nearly always has only one. In 189 reactions with no outer waters, ωB97M-V/def2-QZVPPD was 2.9 kJ/mol from the main method on average (4.2% of their free energies' mean size). In 189 reactions with no outer waters, ωB97M-V by Psi4 was 0.9 kJ/mol from the main method on average (1.3% of their free energies' mean size).", "runs": "The runs below include those on rival forms, whose warnings needn't apply to the forms that are used."}, "results": [{"model": "with 12 outer waters", "equation": "[SnF(OH)₄(H₂O)]⁻ + 2 H⁺ + 2 e⁻ ⇌ [SnF(OH)₂]⁻ + 3 H₂O", "known_error": "Against 76 potentials that were measured, or follow from measured constants, ωB97M-V's values with 12 outer waters were 0.20 V off on average (34% of their mean size), with a mean error of +0.12. The other methods' average misses were: PBE0-D3(BJ) 0.19, r²SCAN-D4 0.31, CCSD(T) 0.08 (on 12). Between like-charged cases that differ only in the ion or the ligand, the 104 changes were off by 35% of their measured mean size, and 96% of the 83 of 0.2 V or more had the right sign. Within one oxidation state, the 46 changes were off by 14% of their measured mean size, and 100% of the 35 of 0.2 V or more had the right sign. The check of ωB97M-V, whose marks were 0.3 V, 50% and 85%, was passed. For the 6 with this case's charges, the mean error was +0.17, with a standard deviation of 0.39. For the 4 with this ion, the mean error was −0.08. Too few have this ligand to give an error for those.", "scatter": "Independent searches of one solute's outer waters scatter by about 6 kJ/mol, which here is a standard deviation of about 0.04 in the value.", "standard potential against the hydrogen electrode, in V": {"ωB97M-V": 0.0, "PBE0-D3(BJ)": 0.13, "r²SCAN-D4": -0.05, "CCSD(T)": -0.02}, "agreement": "The 4 methods differ in sign, and span 0.18. They share the structures and the model of the water, whose errors aren't in that spread."}, {"model": "with no outer waters", "equation": "[SnF(OH)₄(H₂O)]⁻ + 2 H⁺ + 2 e⁻ ⇌ [SnF(OH)₂]⁻ + 3 H₂O", "known_error": "Against 76 potentials that were measured, or follow from measured constants, ωB97M-V's values with no outer waters were 0.47 V off on average (83% of their mean size), with a mean error of +0.43. The other methods' average misses were: PBE0-D3(BJ) 0.36, r²SCAN-D4 0.27, LC-ωPBE-D3(BJ) 0.44, CCSD(T) 0.29 (on 12). Between like-charged cases that differ only in the ion or the ligand, the 104 changes were off by 29% of their measured mean size, and 99% of the 83 of 0.2 V or more had the right sign. Within one oxidation state, the 46 changes were off by 18% of their measured mean size, and 100% of the 35 of 0.2 V or more had the right sign. The check of ωB97M-V, whose marks were 0.3 V, 50% and 85%, was missed. For the 6 with this case's charges, the mean error was +0.29, with a standard deviation of 0.45. For the 4 with this ion, the mean error was +0.70. Too few have this ligand to give an error for those.", "standard potential against the hydrogen electrode, in V": {"ωB97M-V": 0.26, "PBE0-D3(BJ)": 0.34, "r²SCAN-D4": 0.17, "LC-ωPBE-D3(BJ)": 0.2, "CCSD(T)": 0.24}, "agreement": "The 5 methods agree in sign, and span 0.17, or 65% of ωB97M-V's value. They share the structures and the model of the water, whose errors aren't in that spread.", "in_another_continuum": {"ωB97M-V in C-PCM": 0.26}}], "change_per_unit_of_pH_V": -0.059, "free_energy's_parts_kJ_per_mol, with H₂ as the reductant": {"ωB97M-V energy in a vacuum": 35.3, "ωB97M-V SMD solvation": -52.3, "B3LYP-D4 nuclear motion, with spin and symmetry": -33.6, "total with no outer waters": -50.6, "ωB97M-V change to the model with outer waters": 51.0, "total with 12 outer waters": 0.4}, "species": [{"species": "[SnF(OH)₄(H₂O)]⁻", "spin": "singlet", "coordination_number": 6, "shape": "octahedral", "opposite_each_other": ["F and OH", "H₂O and OH", "OH and OH"], "bonds_to_the_centre": [{"donor": "F", "B3LYP-D4_lengths_Å": [2.044], "ωB97M-V_bond_orders": [0.42]}, {"donor": "OH", "B3LYP-D4_lengths_Å": [2.036, 2.044, 2.045, 2.05], "ωB97M-V_bond_orders": [0.58, 0.57, 0.56, 0.55]}, {"donor": "H₂O", "B3LYP-D4_lengths_Å": [2.371], "ωB97M-V_bond_orders": [0.22]}], "ωB97M-V_charges_e": {"Sn": 1.97, "F": -0.71, "OH, on average": -0.6, "H₂O": 0.15}, "most_positive_proton": {"on": "O", "ωB97M-V_charge_e": 0.432, "B3LYP-D4_bond_length_Å": 0.972}, "ωB97M-V_levels_eV": {"highest filled": -10.469, "lowest empty": 0.407}, "ωB97M-V_dipole_D": 6.95, "ωB97M-V_SMD_solvation_energy_kJ_per_mol": -337.6, "CCSD_T1_diagnostic": 0.0146, "B3LYP-D4_zero_point_energy_kJ_per_mol": 202.3, "symmetry_number": 1, "searched": {"relaxations by the learned potential": 264, "constitutions ranked by DFT": 5, "forms that DFT began to relax": 8}, "other_forms": [{"form": "[SnF(OH)₄]⁻", "spin": "singlet", "shape": "trigonal bipyramidal", "donors": {"F": 1, "OH": 4}, "free_energy_above_it_with_no_outer_waters_kJ_per_mol": {"ωB97M-V": -1.3, "PBE0-D3(BJ)": -7.3, "r²SCAN-D4": 0.7, "LC-ωPBE-D3(BJ)": -6.7}}], "B3LYP-D4_harmonic_wavenumbers_cm⁻¹": "92 124 126 131 148 162 172 177 193 197 200 217 225 231 245 424 477 494 509 534 543 596 801 819 830 852 1568 3739 3792 3793 3796 3796 3815", "B3LYP-D4_atoms_Å": "Sn 0.000 0.000 0.000; F 0.657 1.297 -1.437; O -1.880 0.451 -0.638; O 0.035 1.427 1.464; O 1.910 -0.700 0.201; O -0.719 -1.578 1.093; O -0.049 -1.497 -1.837; H 2.528 -0.108 -0.256; H 0.830 -1.646 -2.225; H -2.529 -0.065 -0.135; H 0.894 1.423 1.915; H 0.006 -2.024 1.557; H -0.605 -1.180 -2.569", "forms_compared_with_outer_waters": {"about": "Each is from its own search, and as DFT left it. Their free energies are by ωB97M-V and the learned potential's vibrations, and are unsure by about 10 kJ/mol. ", "forms": [{"form": "[SnF(OH)₄(H₂O)]⁻", "spin": "singlet", "shape": "octahedral", "donors": {"F": 1, "OH": 4, "H₂O": 1}, "free_energy_kJ_per_mol": 0}, {"form": "[SnF(OH)₄]⁻", "spin": "singlet", "shape": "trigonal bipyramidal", "donors": {"F": 1, "OH": 4}, "free_energy_kJ_per_mol": 32}]}, "its_clusters_with_outer_waters": [{"hydrogen_bonds_given_to_the_outer_waters": 5, "hydrogen_bonds_taken_from_them": 8, "ωB97M-V_charge_on_them_e": -0.34, "B3LYP-D4_bonds_to_the_centre_Å": {"F": [2.058], "OH": [2.037, 2.052, 2.063, 2.071], "H₂O": [2.207]}, "ωB97M-V_chemical_potential_less_that_with_no_outer_waters_kJ_per_mol": -28.7}], "the_first_cluster's_B3LYP-D4_atoms_Å": "Sn 0.000 0.000 0.000; F 0.502 1.697 -1.052; O -1.956 0.467 -0.498; O -0.106 1.073 1.746; O 2.007 -0.450 0.165; O -0.543 -1.785 0.816; O 0.126 -0.925 -2.000; H 2.570 0.262 -0.184; H 0.415 -1.895 -2.032; H -2.564 0.044 0.129; H 0.767 1.440 2.009; H -0.125 -1.916 1.696; H -0.725 -0.851 -2.508; O -2.320 -0.379 -3.015; H -2.379 -0.040 -2.081; H -2.926 -1.134 -3.053; O 0.589 -2.009 3.429; H 1.393 -1.459 3.277; H -0.083 -1.362 3.742; O -2.570 3.091 -0.750; H -3.533 3.156 -0.822; H -2.379 2.117 -0.685; O 2.941 -2.916 -0.305; H 2.614 -1.995 -0.108; H 2.870 -3.393 0.535; O 2.303 2.415 2.436; H 1.797 3.251 2.569; H 2.624 2.465 1.507; O 2.803 -0.440 2.760; H 2.549 -0.490 1.802; H 2.665 0.503 2.963; O 0.881 -3.439 -2.042; H 0.148 -3.808 -1.492; H 1.649 -3.373 -1.422; O -1.541 3.349 1.849; H -1.061 2.478 1.805; H -1.944 3.429 0.956; O -1.163 -4.088 -0.318; H -0.984 -3.206 0.125; H -2.046 -4.005 -0.707; O 2.963 2.368 -0.274; H 2.062 2.297 -0.666; H 3.413 3.073 -0.761; O 0.714 4.696 2.566; H 0.550 5.080 3.440; H -0.153 4.296 2.292; O -1.306 -0.010 3.874; H -0.878 0.440 3.092; H -1.165 0.591 4.620"}, {"species": "[SnF(OH)₂]⁻", "spin": "singlet", "coordination_number": 3, "shape": "trigonal pyramidal", "bonds_to_the_centre": [{"donor": "F", "B3LYP-D4_lengths_Å": [2.11], "ωB97M-V_bond_orders": [0.43]}, {"donor": "OH", "B3LYP-D4_lengths_Å": [2.109, 2.11], "ωB97M-V_bond_orders": [0.59, 0.59]}], "ωB97M-V_charges_e": {"Sn": 1.05, "F": -0.74, "OH, on average": -0.65}, "most_positive_proton": {"on": "O", "ωB97M-V_charge_e": 0.371, "B3LYP-D4_bond_length_Å": 0.97}, "ωB97M-V_levels_eV": {"highest filled": -8.46, "lowest empty": 1.059}, "ωB97M-V_dipole_D": 8.03, "ωB97M-V_SMD_solvation_energy_kJ_per_mol": -297.5, "CCSD_T1_diagnostic": 0.0179, "B3LYP-D4_zero_point_energy_kJ_per_mol": 66.6, "symmetry_number": 1, "searched": {"relaxations by the learned potential": 264, "constitutions ranked by DFT": 6, "forms that DFT began to relax": 9}, "B3LYP-D4_harmonic_wavenumbers_cm⁻¹": "126 142 166 198 212 371 422 452 713 746 3793 3794", "B3LYP-D4_atoms_Å": "Sn 0.000 0.000 0.000; F 0.861 -0.552 -1.845; O -1.000 -1.853 0.117; O -1.739 0.682 -0.982; H -1.726 1.648 -1.065; H -0.525 -2.460 0.705", "forms_compared_with_outer_waters": {"about": "Each is from its own search, and as DFT left it. Their free energies are by ωB97M-V and the learned potential's vibrations, and are unsure by about 10 kJ/mol. ", "forms": [{"form": "[SnF(OH)₂]⁻", "spin": "singlet", "shape": "trigonal pyramidal", "donors": {"F": 1, "OH": 2}, "free_energy_kJ_per_mol": 0}, {"form": "[SnF(OH)₂(H₂O)]⁻", "spin": "singlet", "shape": "seesaw", "donors": {"F": 1, "OH": 2, "H₂O": 1}, "free_energy_kJ_per_mol": 17}]}, "its_clusters_with_outer_waters": [{"hydrogen_bonds_given_to_the_outer_waters": 2, "hydrogen_bonds_taken_from_them": 6, "ωB97M-V_charge_on_them_e": -0.39, "B3LYP-D4_bonds_to_the_centre_Å": {"F": [2.162], "OH": [2.115, 2.123]}, "ωB97M-V_chemical_potential_less_that_with_no_outer_waters_kJ_per_mol": -4.8}], "the_first_cluster's_B3LYP-D4_atoms_Å": "Sn 0.000 0.000 0.000; F 1.987 0.590 -0.612; O 0.237 -1.920 -0.854; O -0.789 0.573 -1.886; H -0.723 1.543 -2.006; H 0.666 -2.533 -0.213; O -3.215 -0.464 -2.276; H -3.850 0.064 -1.769; H -2.332 -0.012 -2.136; O -2.556 -2.485 1.755; H -2.518 -2.566 0.764; H -3.041 -1.662 1.920; O 4.149 -2.678 0.724; H 4.478 -2.125 1.449; H 4.162 -2.089 -0.069; O -0.073 -2.372 2.942; H -0.960 -2.386 2.503; H 0.174 -1.435 2.961; O 1.519 -3.600 1.006; H 2.434 -3.238 0.994; H 1.056 -3.168 1.761; O 2.319 1.812 -2.983; H 2.240 1.441 -2.073; H 1.799 1.160 -3.518; O 0.655 -0.084 -4.092; H 1.112 -0.916 -3.824; H 0.064 0.109 -3.315; O -2.325 -2.761 -0.944; H -1.358 -2.522 -0.967; H -2.754 -2.003 -1.406; O 1.823 -2.347 -2.974; H 1.182 -2.231 -2.217; H 2.654 -1.992 -2.592; O 3.868 -1.084 -1.492; H 3.172 -0.480 -1.136; H 4.399 -0.508 -2.086; O 4.884 0.777 -3.312; H 4.015 1.245 -3.257; H 5.534 1.416 -2.983; O -0.011 3.319 -2.407; H 0.842 2.914 -2.686; H -0.382 3.697 -3.218"}], "run_times": ["a search by a learned potential (OrbMol-v2, with a cheap continuum), with single points by B3LYP-D4 in C-PCM water in PySCF, 3 runs (3 to 13 atoms): 18 to 78 s each on 8 vCPUs (AMD EPYC, Intel Xeon).", "relaxation of the likeliest forms by B3LYP-D4 in C-PCM water, in PySCF, 2 runs (13 atoms): 161 to 235 s each on 8 vCPUs (Intel Xeon).", "a search by a learned potential (OrbMol-v2, with a cheap continuum), with single points and forces by B3LYP-D4 in C-PCM water in PySCF, 2 runs (12 to 13 atoms): 73 to 74 s each on 8 vCPUs (Intel Xeon).", "relaxation of the likeliest forms by B3LYP-D4 in C-PCM water, in PySCF, 3 runs (3 to 12 atoms): 17 to 188 s each on 4 vCPUs (AMD EPYC, Intel Xeon).", "vibrations by B3LYP-D4 in C-PCM water, in PySCF, 4 runs (2 to 10 atoms): 5 to 182 s each on 4 vCPUs (AMD EPYC, Intel Xeon).", "def2-TZVPD single points in PySCF, in four functionals in SMD water, and in ωB97M-V also in C-PCM and a vacuum, 9 runs (2 to 13 atoms): 5 to 257 s each on 4 vCPUs (AMD EPYC, Intel Xeon).", "vibrations by B3LYP-D4 in C-PCM water, in PySCF (13 atoms): 131 s on 16 vCPUs (Intel Xeon).", "a search of outer waters by a learned potential (OrbMol-v2, with a cheap continuum), 4 runs (42 to 49 atoms): 598 to 817 s each on 32 vCPUs (AMD EPYC, Intel Xeon).", "relaxation with outer waters by B3LYP-D4 in C-PCM water, in PySCF, 4 runs (42 to 49 atoms): 369 to 1,078 s each on 16 vCPUs (AMD EPYC).", "def2-TZVPD single points in PySCF, in three functionals in SMD water, 4 runs (42 to 49 atoms): 621 to 971 s each on 16 vCPUs (AMD EPYC, Intel Xeon).", "vibrations with outer waters by B3LYP-D4 in C-PCM water, in PySCF, 3 runs (42 to 49 atoms): 1,372 to 1,642 s each on 32 vCPUs (AMD EPYC, Intel Xeon).", "a search for forms with more bound waters by a learned potential (OrbMol-v2, with a cheap continuum), with single points by B3LYP-D4 in C-PCM water in PySCF (12 atoms): 51 s on 8 vCPUs (AMD EPYC).", "relaxation by B3LYP-D4 in C-PCM water, in PySCF (2 atoms): 17 s on 4 vCPUs (AMD EPYC)."]}